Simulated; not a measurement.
{"formula": "AuScO2", "space_group": "P6_3/mmc", "property": "refractive index and optical absorption", "method": {"name": "r²SCAN by independent particles, moved to HSE06's gap, without excitons, local fields, phonons or spin–orbit coupling", "program": "dft", "known_error": "In our tests on 54 crystals with direct gaps over 1.2 eV, it missed the refractive index measured below the gap by 3% on average, while Abbe numbers were about a quarter too high, and absorption near the edge was often only half the measured."}, "notes": ["If p, d or f levels of Au form a band edge, spin–orbit coupling mixes them, which can shrink the spread between polarisations.", "The onsets share the error of HSE06's gap. In our tests on 150 semiconductors to which it gave 1 to 4 eV, HSE06 missed the measured gap by 0.3 eV on average, and was up to about 1 eV too narrow in ionic ones.", "The remaining notes are on the crystal's structure and ground state.", "In our tests on compounds of Rh, Ir, Pd, Pt or Au with oxygen or a halogen, the gap in r²SCAN was typically 30 to 50% narrower than HSE06's, which may itself be too wide.", "With spin–orbit coupling a gap in r²SCAN is usually too narrow, so it needn't be nearer the real one than the gap without."], "caution": "Some of these results are doubtful; see the notes after them.", "structure": {"cell": {"a": 3.236, "c": 12.168}, "sites": [["Au", "2c", "1/3", "2/3", 0.25], ["Sc", "2a", 0, 0, 0], ["O", "4f", "1/3", "2/3", 0.082]], "relaxed_in": "r²SCAN", "starting_structure": "a calculated one from the Materials Project"}, "values": {"refractive_index_at_long_wavelengths": 2.48, "electronic_permittivity": 6.17, "refractive_index_at_589_nm": 2.67, "refractive_index_at_589_nm_by_polarisation": {"across c": 2.8, "along c": 2.41}, "birefringence_at_long_wavelengths": 0.25, "birefringence_at_589_nm": 0.386, "abbe_number": 8.7, "onset_of_direct_absorption_at_1_per_μm_eV": 3.01, "onset_above_band_gap_eV": 0.0, "onset_of_direct_absorption_at_10_per_μm_eV": 3.08, "direct_absorption_at_589_nm_per_μm": 0, "efficiency_of_an_ideal_solar_cell_0.5_μm_thick_by_direct_absorption_percent": 4.5}, "ground_state": {"method": "r²SCAN", "program": "dft", "energy_above_hull_meV_per_atom": 17, "magnetic_order": "none"}, "notes_on_the_results": {"notes": ["Every transition is moved up by 0.65 eV, which makes the least direct gap 3.01 eV, as in HSE06. That is also its band gap.", "The transition across r²SCAN's least direct gap, at M, is allowed: its Kane energy 2|p|²/m is 3.82 eV, as a mean over polarisations (5.7 across c and 0.00 along c).", "Some polarisation reaches 1 per μm at 3.01 eV, and at 3.26 eV all of them do, a spread of 0.25 eV. By axis, it is first reached at 3.01 eV across c and 3.26 eV along c.", "Up to 10 eV, the mean ε₂, smoothed by 0.1 eV, has peaks of 7.3 at 4.1 eV, 7.5 at 5.2 eV, 4.6 at 6.8 eV and 7.1 at 8.4 eV.", "Sunlight (AM1.5G) offers 1.8 mA/cm² above the band gap of 3.01 eV, of which a film 500 nm thick on a mirror, with no reflection at its front, absorbs 1.8. With only the radiative loss of a perfect absorber with that gap, a film's efficiency would be 4.5%.", "Spin–orbit coupling, which is left out, narrows the least direct gap by 0.26 eV, and may move the onsets by as much."]}, "run_times": {"this_property": ["HSE06 single point with band energies (8 atoms, 98 k-points, bands at 5 k-points): 10 s on 16 vCPUs (AMD EPYC).", "r²SCAN single point with independent-particle optics (8 atoms, 243 k-points, 77 bands, k·p interpolation between the k-points): 37 s on 4 vCPUs (AMD EPYC).", "r²SCAN single point with independent-particle optics (8 atoms, 243 k-points, 1 k-point for the optics, 23 empty bands): 8 s on 4 vCPUs (AMD EPYC).", "Together these used 5.7 vCPU-minutes."]}}